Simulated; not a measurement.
{"formula": "CuSn(BO3)2", "space_group": "P-1", "property": "relaxed structure and formation energy", "method": {"name": "r²SCAN", "program": "dft", "known_error": "On oxides and halides in our tests, it missed measured formation enthalpies by 0.07 eV per atom and volumes by 1% on average. Its competing phases and elements may have used any of our builds. Put on one zero, their energies agreed within 0.13 meV per atom in nine of ten, but about one magnetic run in fifty ended in another state."}, "notes": ["A learned potential took the relaxation's first steps, and DFT finished it. No distortion of lower symmetry was looked for, except any that an order of spins or orbitals brings, so the crystal may be unstable against one.", "The values with spin–orbit coupling rest on a further run, with no atom moved and the spins started along c. All the others leave it out.", "The hull is built from a list of measured and predicted phases of these elements, in the same method. Most of those were relaxed by a learned potential and then loosely by DFT, which in a few left the potential's cell as it was.", "In our tests the cohesive energies of 22 transition metals missed by 0.4 eV per atom on average, and a compound carries its elements' errors in proportion.", "A label such as O1 counts that element's sites, in the structure's order.", "Our list of phases has no other structure of this formula, so none was compared.", "Its gap is called direct or indirect in the zone of the magnetic cell, which is 4 times as large as the crystal's primitive cell and folds its bands.", "r²SCAN can choose the wrong magnetic order, or give one to a crystal that really has none."], "caution": "Some of these results are doubtful; see the notes after them.", "values": {"formation_energy_eV_per_atom": -1.977, "energy_above_hull_meV_per_atom": 47, "cohesive_energy_eV_per_atom": 5.64, "band_gap_eV": 1.4, "gap_is_direct": true, "least_direct_gap_eV": 1.4, "density_g_per_cm3": 5.15, "volume_Å3_per_atom": 9.67, "magnetic_order": "antiferromagnetic", "kind_of_order_is_decided_in_this_method": false, "net_moment_μB_per_formula_unit": 0.0, "formation_energy_with_spin_orbit_eV_per_atom": -1.975, "band_gap_with_spin_orbit_eV": 1.39, "dimensions_of_bonding": 3, "is_polar": false, "nearest_neighbours_Å": {"B–O": 1.36, "Cu–O": 2.0, "Sn–O": 2.02}, "neighbours": {"Cu": "6 O (4 at 2.00 and 2 at 2.41 Å) [CuO₆ octahedron, uneven bonds, angles 85 to 95°]", "Sn": "6 O (2 at 2.02, 2 at 2.09 and 2 at 2.10 Å) [SnO₆ octahedron]", "B": "3 O (1 at 1.36, 1 at 1.38 and 1 at 1.39 Å)", "O1": "1 B at 1.39 Å, 1 Cu at 2.00 Å and 1 Sn at 2.10 Å", "O2": "1 B at 1.38 Å, 1 Cu at 2.00 Å and 1 Sn at 2.09 Å", "O3": "1 B at 1.36 Å, 1 Sn at 2.02 Å (B–O–Sn 121°) and 1 Cu at 2.41 Å"}, "shortest_distances_of_other_pairs_Å": {"Cu–Sn": 3.59}, "lowest_mixture_of_other_formulas": [{"formula": "CuB2O4", "space_group": "I-42d", "share_of_atoms": 0.7, "formation_energy_eV_per_atom": -2.092, "structure_is_from": "the Materials Project"}, {"formula": "SnO2", "space_group": "P4_2/mnm", "share_of_atoms": 0.3, "formation_energy_eV_per_atom": -1.869, "structure_is_from": "the Materials Project"}], "energy_above_that_mixture_meV_per_atom": 47}, "structure": {"cell": {"a": 4.659, "b": 4.695, "c": 5.507, "alpha": 88.97, "beta": 67.45, "gamma": 62.45}, "sites": [["Cu", "1a", 0, 0, 0], ["Sn", "1g", 0, 0.5, 0.5], ["B", "2i", 0.4773, 0.776, 0.2542], ["O", "2i", 0.1989, 0.0621, 0.246], ["O", "2i", 0.2225, 0.2276, 0.7488], ["O", "2i", 0.459, 0.4952, 0.2687]], "relaxed_in": "r²SCAN", "before_relaxation": {"source": "a calculated one from the Open Quantum Materials Database", "space_group": "R-3", "cell": {"a": 4.74, "c": 14.911}, "sites": [["Cu", "3a", 0, 0, 0], ["Sn", "3b", 0, 0, 0.5], ["B", "6c", 0, 0, 0.2489], ["O", "18f", 0.002, 0.2924, 0.2489]]}}, "notes_on_the_results": {"notes": ["The crystal's relaxation began in space group R-3 with 10 atoms in the primitive cell, and didn't keep that symmetry.", "Through its 6 O, Cu shares corners with 6 Sn and 6 B. Through its 6 O, Sn shares corners with 6 Cu and 6 B. Through its 3 O, B shares corners with 3 Cu and 3 Sn.", "The formation energy is relative to fcc Cu, grey Sn, α-rhombohedral B and O₂ molecules.", "The magnetic order is undecided, since the lowest states are too close to rank with confidence.", "Without a U, the gap in r²SCAN of a compound with moments on an open d shell can be several times too narrow."]}, "run_times": {"relaxation_and_ground_state": ["The learned potential PET-MAD, first guess at the structure, which DFT may not use (10 atoms): 12 s on 4 vCPUs (Intel Xeon).", "r²SCAN single point, 7 runs (10 atoms): from 6 s (100 k-points, spin-polarised) to 21 s (256 k-points, spin-polarised, light settings) on 4 vCPUs, summing to 1.7 min.", "r²SCAN single point, 13 runs (spin-polarised): from 6 s (20 atoms, 100 k-points, light settings) to 62 s (40 atoms, 128 k-points) on 16 vCPUs (AMD EPYC), summing to 4.5 min.", "r²SCAN relaxation, 8 runs (spin-polarised): from 11 s (10 atoms, 448 k-points, 6 steps) to 67 s (40 atoms, 128 k-points, 2 steps) on 16 vCPUs (AMD EPYC), summing to 4.7 min.", "r²SCAN single point with band energies, 3 runs (40 atoms, spin-polarised): from 24 s (18 k-points, bands at 12 k-points) to 97 s (128 k-points, bands at 76 k-points) on 16 vCPUs (AMD EPYC), summing to 3.5 min.", "r²SCAN+SOC single point with band energies (40 atoms, 18 k-points, bands at 12 k-points): 46 s on 16 vCPUs (AMD EPYC).", "Together these used 3.7 vCPU-hours."]}}